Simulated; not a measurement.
{"formula": "NiVAsO6", "space_group": "P-31c", "property": "magnetic ordering temperature, exchange couplings and magnons", "method": {"name": "r²SCAN+U (U = 2.4 eV on Ni and 1 eV on V) fit to collinear orders' energies, with a classical Monte Carlo", "program": "The DFT code and UppASD 6.0.2", "known_error": "On oxides and fluorides with a U it was mostly too low, and came within a quarter of the measured ordering temperature for 7 of 9 in our first test but only 1 of 11 in a second, where it gave 0.1 to 2 times the measured one, and it was far too high for a ferromagnetic iodide."}, "notes": ["These values belong to the calculated collinear order, which may well not be the real one, and another order would have others.", "The couplings are from the energies of collinear orders, with the relaxed crystal held. 11 runs were made, in cells of up to 36 atoms. The k-meshes have 24 to 75 points.", "The model leaves out anisotropy, which can hold a collinear order against a small gain.", "The Curie–Weiss temperature is much rougher than an ordering temperature, and can have the wrong sign where couplings compete.", "A coupling's neighbours are the number of such pairs that an atom of its first site has, on average.", "With the same couplings, quantum spins S would have mean-field and Curie–Weiss temperatures (S + 1)/S times as large as these classical ones.", "With a U the couplings and magnons may still be too strong. Classical spins order too low, which can hide that in the temperature.", "The remaining notes are on the crystal's structure and ground state.", "In our tests on oxides of divalent Mn or Ni, the gap in r²SCAN with a U was mostly too narrow, by up to 1.8 eV.", "r²SCAN+U can choose the wrong magnetic order, or give one to a crystal that really has none."], "caution": "Some of these results are doubtful; see the notes after them.", "values": {"neel_temperature_K": null, "mean_field_temperature_K": null, "curie_weiss_temperature_K": -25, "model_keeps_the_order": false, "magnon_bandwidth_meV": null, "mean_spins_with_what_they_induce_μB": {"Ni": 2.0}, "chief_couplings": [{"pair": "Ni–Ni", "distance_Å": 4.39, "neighbours": 2, "spins": "opposed", "J_meV": -0.02}, {"pair": "Ni–Ni", "distance_Å": 4.83, "neighbours": 6, "spins": "parallel", "J_meV": -0.35}, {"pair": "Ni–Ni", "distance_Å": 6.53, "neighbours": 6, "spins": "opposed", "J_meV": -0.74}]}, "structure": {"cell": {"a": 4.83, "c": 8.784}, "sites": [["Ni", "2b", 0, 0, 0], ["V", "2c", "1/3", "2/3", 0.25], ["As", "2d", "2/3", "1/3", 0.25], ["O", "12i", 0.007, 0.3633, 0.6356]], "relaxed_in": "r²SCAN+U (U = 2.4 eV on Ni and 1 eV on V)", "starting_structure": "a calculated one from the Alexandria database"}, "ground_state": {"method": "r²SCAN+U", "program": "dft", "energy_above_hull_meV_per_atom": 76, "magnetic_order": "antiferromagnetic"}, "notes_on_the_results": {"notes": ["They are fitted to E = −Σ J e·e over pairs of unit vectors, so a positive J favours parallel spins. There are 4 couplings, out to 8.8 Å, which take in those of longer bonds. Of the couplings, 1 is too small to tell from none, and taken as none. The fit has no separate term for 2 bonds within that reach, the shortest at 6.53 Å, so their couplings are either missing or taken in by others. The fit misses the energies by 0.02 meV per spin, where those energies span 4.5 meV per spin.", "All of one atom's couplings add up to: Ni +2.38 meV. In such a sum each counts as positive where it favours this order. In the model, parallel spins lie 4.5 meV per spin above this order, with the structure held.", "Cooled in UppASD, the model ends in a spiral or canted state, 1.5 meV per spin below this order. That gain is 56.1% of the cooled state's energy. In that state the Ni–Ni pairs at 4.39 Å that are opposed in this order have a mean cosine of +0.50, and the Ni–Ni pairs at 4.83 Å that are parallel in this order have a mean cosine of −0.50.", "In a classical Monte Carlo (UppASD) the cooled state orders at 16 K, against 21 K in mean field. Since that state isn't the collinear order that was calculated, neither of its temperatures is given as a value."]}, "run_times": {"this_property": ["r²SCAN+U single point, 2 runs (18 atoms, 75 k-points, spin-polarised): 13 to 15 s each on 4 vCPUs (AMD EPYC).", "r²SCAN+U single point, 9 runs (36 atoms, spin-polarised): from 9 s (48 k-points) to 21 s (24 k-points) on 16 vCPUs (AMD EPYC), summing to 2.2 min.", "UppASD, classical Heisenberg Monte Carlo temperature scan with the model's ground state (2 spins and 14 couplings per cell, supercells of some thousands of spins): 31 s on 16 vCPUs (AMD EPYC).", "Together these used 46 vCPU-minutes."]}}